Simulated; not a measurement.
{"formula": "Nb4P2S21", "space_group": "C2", "property": "effective masses", "method": {"name": "r²SCAN+rVV10 without spin–orbit coupling or phonons, as the bare bands' conductivity masses, averaged over each edge's carriers at 300 K", "program": "The DFT code and BoltzTraP2 26.3.1"}, "notes": ["The layers lie in the bc plane.", "A carrier's mass is the harmonic mean over directions.", "The distance to the next band is the least at one k-point, among the states within 0.1 eV of the edge.", "A density-of-states mass gives the effective density of states at 300 K, and can lie under the conductivity mass where a band isn't parabolic.", "Values are capped at 50 mₑ. A heavier mass is only rough, and the interpolation's noise can make it far too light.", "Coordinates of k are in the reciprocal axes of the conventional cell.", "The remaining notes are on the crystal's structure and ground state.", "The gap in r²SCAN+rVV10 is typically 20 to 30% too narrow, by our tests."], "caution": "Some of these results are doubtful; see the notes after them.", "values": {"electron_mass_mₑ": 5.1, "electron_masses_by_direction_mₑ": {"along b": 2.0, "along a": 17, "normal to the ab plane": 34}, "electron_mass_within_layers_mₑ": 3.8, "electron_density_of_states_mass_mₑ": 5.2, "effective_density_of_conduction_states_at_300_K_per_cm3": 2.9e+20, "conduction_bottom_at": "zone-boundary point k = (0.5, 0.5, 0)", "distance_to_the_next_conduction_band_eV": 0.07, "hole_mass_mₑ": 6.8, "hole_masses_by_direction_mₑ": {"along c": 3.2, "along b": 7.8, "normal to the bc plane": "over 50"}, "hole_mass_within_layers_mₑ": 4.6, "hole_density_of_states_mass_mₑ": 4.9, "effective_density_of_valence_states_at_300_K_per_cm3": 2.8e+20, "valence_top_at": "zone-boundary point k = (0.5, 0.5, 0)", "distance_to_the_next_valence_band_eV": 0.01}, "structure": {"cell": {"a": 26.099, "b": 7.507, "c": 13.047, "beta": 103.06}, "sites": [["Nb", "4c", 0.1427, 0, 0.1776], ["Nb", "4c", 0.1427, 0.878, 0.97], ["Nb", "4c", 0.1427, 0.0035, 0.4702], ["Nb", "4c", 0.1435, 0.88, 0.678], ["P", "4c", 0.1087, 0.3307, 0.3083], ["P", "4c", 0.1103, 0.549, 0.8081], ["S", "4c", 0.0015, 0.4396, 0.1541], ["S", "4c", 0.0547, 0.3355, 0.7755], ["S", "4c", 0.0528, 0.5428, 0.2837], ["S", "4c", 0.0719, 0.8138, 0.0689], ["S", "4c", 0.0719, 0.064, 0.5689], ["S", "4c", 0.0727, 0.0685, 0.014], ["S", "4c", 0.0721, 0.087, 0.2919], ["S", "4c", 0.0729, 0.7913, 0.7904], ["S", "4c", 0.0736, 0.8088, 0.5154], ["S", "4c", 0.1482, 0.5342, 0.96], ["S", "4c", 0.1499, 0.343, 0.1955], ["S", "4c", 0.1486, 0.3506, 0.4586], ["S", "4c", 0.1536, 0.5346, 0.6992], ["S", "4c", 0.1593, 0.1005, 0.8326], ["S", "4c", 0.1595, 0.7807, 0.3319], ["S", "4c", 0.2113, 0.8928, 0.8548], ["S", "4c", 0.2108, 0.9905, 0.3546], ["S", "4c", 0.2126, 0.0658, 0.083], ["S", "4c", 0.2123, 0.0757, 0.6281], ["S", "4c", 0.2125, 0.808, 0.1281], ["S", "4c", 0.2134, 0.818, 0.5829]], "relaxed_in": "r²SCAN+rVV10", "starting_structure": "a calculated one from the Materials Project"}, "ground_state": {"method": "r²SCAN+rVV10", "program": "dft", "energy_above_hull_meV_per_atom": 0, "magnetic_order": "none"}, "notes_on_the_results": {"notes": ["Holes, whose edge lies at the zone-boundary point k = (0.5, 0.5, 0): 3.23 mₑ along c, 7.83 along b and 260 normal to the bc plane, with a harmonic mean of 6.79. Within the layers the mass runs from 3.23 mₑ along c to 7.83 along b, with a harmonic mean of 4.57. Their density-of-states mass, with all bands and valleys, is 4.95 mₑ. At the edge's own wavevector, the next band lies 0.10 eV lower. Among the states within 0.1 eV of the edge, that vertical distance falls to about 0.01 eV."], "on_the_method": {"known_error": "We have no test on bands as narrow as its electrons' and holes', whose masses depend strongly on the functional, and whose real carriers often hop as small polarons."}}, "run_times": {"this_property": ["r²SCAN+rVV10 single point with band energies, 6 runs (54 atoms, 9 k-points): from 21 s (bands at 1 k-point) to 14 min (bands at 320 k-points) on 16 vCPUs, summing to 30 min.", "BoltzTraP2, band interpolation and Boltzmann transport (54 atoms, 8 bands, 169 irreducible k-points): 3 s on 4 vCPUs (Intel Xeon).", "Together these used 7.9 vCPU-hours."]}}